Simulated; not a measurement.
{"series": "On surfaces of HfF₄, Ga(CH₃)₃ hands one CH₃ to a metal atom, and leaves with one of the surface's halogen atoms", "what_changes": "the face or the site", "about": "These values are gathered from the members' own records, and the series may have further members that aren't given here. A pair of members is compared in the methods that have both. The methods disagree on it if two put it in opposite orders, each by more than any stated margin, and it's otherwise too close to tell if one is within that margin. Signs are counted likewise. A percentage is null where the mean size is within the margin. Agreement between methods doesn't show that they're right.", "quantities": [{"quantity": "the barrier from the lowest earlier minimum on the surface to the saddle, in eV"}, {"quantity": "the largest rise on the whole way from the reactants to the products, any desorption included, in eV", "methods_and_checks": ["A model of a step in thermal atomic layer etching. Materials and reagents are varied systematically, so this pair needn't be a known or workable etch. A star marks what is bound to the surface. Each gas is the one written molecule, though some would condense or form dimers, as those of Al and Ga do strongly. Plane-wave PAW DFT on slabs in the DFT code, with no zero-point terms. A learned potential proposed the structures, r²SCAN+rVV10 converged them, and any other method is a single point on those. This sort missed our check against the temperatures at which chlorosilanes begin to exchange Cl for F on fluoride powders, which tests only an order. Over 14 cases, the path's highest point over the free reagent in r²SCAN+rVV10 put 16 of 22 like pairs (73%) in the measured order, where the mark was 75% and chance gives 50%. No other reagent or sort of surface was tested. Si(CH₃)₄, which doesn't react, lay above SiCl₄ on 5 of the 5 fluorides that have both values, where the mark was 5 of 6. No single step's measured barrier was found. RPBE has no dispersion term, so can put a state that dispersion binds, as it does a large adsorbed molecule, far too high. The methods' agreement is therefore also counted without it. A search with twice the effort and another seed led DFT to a highest saddle or a product over 0.1 eV lower in 8 of 28 repeated cases (by up to 1.19 eV), and to another sort of outcome in 3. On bare oxides alone, it found a lower one in 4 of 7. "], "members": [{"member": "HfF₄(100)", "note": "F* + Ga(CH₃)₃ → CH₃* + GaF(CH₃)₂. Ga goes to a terminal F of the same Hf atom. In r²SCAN+rVV10 this path's own products lie 1.9 eV above the saddle. In r²SCAN+rVV10 it is the leaving molecule's desorption (with any later settling of the surface), after the exchange, from the most strongly bound state that a separate search found, into which no path was calculated. Along the path alone it's 2.06 eV. Its own record lists a doubt.", "r²SCAN+rVV10": 2.26, "HSE06-D3(BJ)": 2.11, "rev-vdW-DF2": 1.87, "RPBE": 1.03, "ωB97M-V": 2.24}, {"member": "amorphous HfF₄", "note": "F* + Ga(CH₃)₃ → CH₃* + GaF(CH₃)₂. Ga goes to a terminal F of the same Hf atom. The Ga–F bond is already made at the path's start, and its forming may have a barrier. In r²SCAN+rVV10 this path's own products lie 1.9 eV above the saddle. In r²SCAN+rVV10 it is the leaving molecule's desorption (with any later settling of the surface), after the exchange, from the most strongly bound state that a separate search found, into which no path was calculated. Along the path alone it's 1.95 eV. Its own record lists a doubt.", "r²SCAN+rVV10": 2.11, "HSE06-D3(BJ)": 1.9, "rev-vdW-DF2": 1.65, "RPBE": 0.84, "ωB97M-V": 2.09}], "agreement": {"margin": 0.03, "all methods but RPBE": {"on_each_member's_sign": {"agree": 2, "disagree": 0}, "on_each_pair's_order": {"agree": 1, "disagree": 0}}, "all methods": {"on_each_member's_sign": {"agree": 2, "disagree": 0}, "on_each_pair's_order": {"agree": 1, "disagree": 0}}, "HSE06-D3(BJ) against r²SCAN+rVV10": {"on_each_member's_sign": {"agree": 2, "disagree": 0}, "on_each_pair's_order": {"agree": 1, "disagree": 0}, "mean_difference": -0.18, "mean_absolute_difference_as_percent_of_the_mean_size": 8.2, "mean_absolute_difference_in_changes_between_members_as_percent_of_their_mean_size": 40.0}, "rev-vdW-DF2 against r²SCAN+rVV10": {"on_each_member's_sign": {"agree": 2, "disagree": 0}, "on_each_pair's_order": {"agree": 1, "disagree": 0}, "mean_difference": -0.425, "mean_absolute_difference_as_percent_of_the_mean_size": 19.5, "mean_absolute_difference_in_changes_between_members_as_percent_of_their_mean_size": 46.7}, "ωB97M-V against r²SCAN+rVV10": {"on_each_member's_sign": {"agree": 2, "disagree": 0}, "on_each_pair's_order": {"agree": 1, "disagree": 0}, "mean_difference": -0.02, "mean_absolute_difference_as_percent_of_the_mean_size": 0.9, "mean_absolute_difference_in_changes_between_members_as_percent_of_their_mean_size": 0.0}, "RPBE against r²SCAN+rVV10": {"on_each_member's_sign": {"agree": 2, "disagree": 0}, "on_each_pair's_order": {"agree": 1, "disagree": 0}, "mean_difference": -1.25, "mean_absolute_difference_as_percent_of_the_mean_size": 57.2, "mean_absolute_difference_in_changes_between_members_as_percent_of_their_mean_size": 26.7}}}, {"quantity": "the saddle's energy from the gas, in eV"}, {"quantity": "the adsorption energy, in eV", "methods_and_checks": ["A model of a step in thermal atomic layer etching. Materials and reagents are varied systematically, so this pair needn't be a known or workable etch. A star marks what is bound to the surface. Each gas is the one written molecule, though some would condense or form dimers, as those of Al and Ga do strongly. Plane-wave PAW DFT on slabs in the DFT code, with no zero-point terms. A learned potential proposed the structures, r²SCAN+rVV10 converged them, and any other method is a single point on those. This sort missed our check against the temperatures at which chlorosilanes begin to exchange Cl for F on fluoride powders, which tests only an order. Over 14 cases, the path's highest point over the free reagent in r²SCAN+rVV10 put 16 of 22 like pairs (73%) in the measured order, where the mark was 75% and chance gives 50%. No other reagent or sort of surface was tested. Si(CH₃)₄, which doesn't react, lay above SiCl₄ on 5 of the 5 fluorides that have both values, where the mark was 5 of 6. No single step's measured barrier was found. RPBE has no dispersion term, so can put a state that dispersion binds, as it does a large adsorbed molecule, far too high. The methods' agreement is therefore also counted without it. A search with twice the effort and another seed led DFT to a highest saddle or a product over 0.1 eV lower in 8 of 28 repeated cases (by up to 1.19 eV), and to another sort of outcome in 3. On bare oxides alone, it found a lower one in 4 of 7. "], "members": [{"member": "HfF₄(100)", "note": "F* + Ga(CH₃)₃ → CH₃* + GaF(CH₃)₂. The gas is bound as an adduct, by its Ga to the surface's F. Its own record lists a doubt.", "r²SCAN+rVV10": -1.08, "HSE06-D3(BJ)": -0.94, "rev-vdW-DF2": -0.76, "RPBE": 0.29, "ωB97M-V": -1.01}, {"member": "amorphous HfF₄", "note": "F* + Ga(CH₃)₃ → CH₃* + GaF(CH₃)₂. The gas is bound as an adduct, by its Ga to the surface's F. Its own record lists a doubt.", "r²SCAN+rVV10": -0.97, "HSE06-D3(BJ)": -0.9, "rev-vdW-DF2": -0.69, "RPBE": 0.21, "ωB97M-V": -0.9}], "agreement": {"margin": 0.03, "all methods but RPBE": {"on_each_member's_sign": {"agree": 2, "disagree": 0}, "on_each_pair's_order": {"agree": 1, "disagree": 0}}, "all methods": {"on_each_member's_sign": {"agree": 0, "disagree": 2}, "on_each_pair's_order": {"agree": 0, "disagree": 1}}, "HSE06-D3(BJ) against r²SCAN+rVV10": {"on_each_member's_sign": {"agree": 2, "disagree": 0}, "on_each_pair's_order": {"agree": 1, "disagree": 0}, "mean_difference": 0.105, "mean_absolute_difference_as_percent_of_the_mean_size": 10.2, "mean_absolute_difference_in_changes_between_members_as_percent_of_their_mean_size": 63.6}, "rev-vdW-DF2 against r²SCAN+rVV10": {"on_each_member's_sign": {"agree": 2, "disagree": 0}, "on_each_pair's_order": {"agree": 1, "disagree": 0}, "mean_difference": 0.3, "mean_absolute_difference_as_percent_of_the_mean_size": 29.3, "mean_absolute_difference_in_changes_between_members_as_percent_of_their_mean_size": 36.4}, "ωB97M-V against r²SCAN+rVV10": {"on_each_member's_sign": {"agree": 2, "disagree": 0}, "on_each_pair's_order": {"agree": 1, "disagree": 0}, "mean_difference": 0.07, "mean_absolute_difference_as_percent_of_the_mean_size": 6.8, "mean_absolute_difference_in_changes_between_members_as_percent_of_their_mean_size": 0.0}, "RPBE against r²SCAN+rVV10": {"on_each_member's_sign": {"agree": 0, "disagree": 2}, "on_each_pair's_order": {"agree": 0, "disagree": 1}, "mean_difference": 1.27, "mean_absolute_difference_as_percent_of_the_mean_size": 124.4, "mean_absolute_difference_in_changes_between_members_as_percent_of_their_mean_size": 172.7}}}, {"quantity": "the reaction energy, in eV", "methods_and_checks": ["A model of a step in thermal atomic layer etching. Materials and reagents are varied systematically, so this pair needn't be a known or workable etch. A star marks what is bound to the surface. Each gas is the one written molecule, though some would condense or form dimers, as those of Al and Ga do strongly. Plane-wave PAW DFT on slabs in the DFT code, with no zero-point terms. A learned potential proposed the structures, r²SCAN+rVV10 converged them, and any other method is a single point on those. This sort missed our check against the temperatures at which chlorosilanes begin to exchange Cl for F on fluoride powders, which tests only an order. Over 14 cases, the path's highest point over the free reagent in r²SCAN+rVV10 put 16 of 22 like pairs (73%) in the measured order, where the mark was 75% and chance gives 50%. No other reagent or sort of surface was tested. Si(CH₃)₄, which doesn't react, lay above SiCl₄ on 5 of the 5 fluorides that have both values, where the mark was 5 of 6. No single step's measured barrier was found. RPBE has no dispersion term, so can put a state that dispersion binds, as it does a large adsorbed molecule, far too high. The methods' agreement is therefore also counted without it. A search with twice the effort and another seed led DFT to a highest saddle or a product over 0.1 eV lower in 8 of 28 repeated cases (by up to 1.19 eV), and to another sort of outcome in 3. On bare oxides alone, it found a lower one in 4 of 7. "], "members": [{"member": "HfF₄(100)", "note": "F* + Ga(CH₃)₃ → CH₃* + GaF(CH₃)₂. Its own record lists a doubt.", "r²SCAN+rVV10": 0.94, "HSE06-D3(BJ)": 0.91, "rev-vdW-DF2": 0.94, "RPBE": 1.03, "ωB97M-V": 0.93}, {"member": "amorphous HfF₄", "note": "F* + Ga(CH₃)₃ → CH₃* + GaF(CH₃)₂. Its own record lists a doubt.", "r²SCAN+rVV10": 0.98, "HSE06-D3(BJ)": 0.91, "rev-vdW-DF2": 0.89, "RPBE": 0.84, "ωB97M-V": 0.98}], "agreement": {"margin": 0.03, "all methods but RPBE": {"on_each_member's_sign": {"agree": 2, "disagree": 0}, "on_each_pair's_order": {"agree": 0, "disagree": 1}}, "all methods": {"on_each_member's_sign": {"agree": 2, "disagree": 0}, "on_each_pair's_order": {"agree": 0, "disagree": 1}}, "HSE06-D3(BJ) against r²SCAN+rVV10": {"on_each_member's_sign": {"agree": 2, "disagree": 0}, "on_each_pair's_order": {"agree": 0, "disagree": 0, "too_close_to_tell": 1}, "mean_difference": -0.05, "mean_absolute_difference_as_percent_of_the_mean_size": 5.2, "mean_absolute_difference_in_changes_between_members_as_percent_of_their_mean_size": 100.0}, "rev-vdW-DF2 against r²SCAN+rVV10": {"on_each_member's_sign": {"agree": 2, "disagree": 0}, "on_each_pair's_order": {"agree": 0, "disagree": 1}, "mean_difference": -0.045, "mean_absolute_difference_as_percent_of_the_mean_size": 4.7, "mean_absolute_difference_in_changes_between_members_as_percent_of_their_mean_size": 225.0}, "ωB97M-V against r²SCAN+rVV10": {"on_each_member's_sign": {"agree": 2, "disagree": 0}, "on_each_pair's_order": {"agree": 1, "disagree": 0}, "mean_difference": -0.005, "mean_absolute_difference_as_percent_of_the_mean_size": 0.5, "mean_absolute_difference_in_changes_between_members_as_percent_of_their_mean_size": 25.0}, "RPBE against r²SCAN+rVV10": {"on_each_member's_sign": {"agree": 2, "disagree": 0}, "on_each_pair's_order": {"agree": 0, "disagree": 1}, "mean_difference": -0.025, "mean_absolute_difference_as_percent_of_the_mean_size": 12.0, "mean_absolute_difference_in_changes_between_members_as_percent_of_their_mean_size": 575.0}}}]}